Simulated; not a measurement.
{"series": "Capture at the (+3/+2) level of C_Si in 4H-SiC, alone and with a neighbouring defect", "what_changes": "the neighbour", "about": "These values are gathered from the members' own records, and the series may have further members that aren't given here. A pair of members is compared in the methods that have both. The methods disagree on it if two put it in opposite orders, each by more than any stated margin, and it's otherwise too close to tell if one is within that margin. Signs are counted likewise. A percentage is null where the mean size is within the margin. Agreement between methods doesn't show that they're right.", "quantities": [{"quantity": "the level above the valence band, in eV", "methods_and_checks": ["DFT, in supercells of 120 to 224 sites, with the screened hybrid HSE06, r²SCAN with 1/ε∞ of exact exchange (DD-r²SCAN), the middle-range hybrid HISS and plain r²SCAN. Each has its own band edges and its own curves, along the line between the two charges' minima. A small v is a vacancy. HSE06's levels passed their lab check, missing 55 measured ones, mostly in Si, Ge and GaN, by 0.13 eV on average (10% of the gap), while HISS's and r²SCAN's failed it. HSE06's differences within a host missed by 0.14 eV, nearly their own mean size, its only three in oxides were about 0.4 eV too shallow, and no gate oxide or silicon nitride was checked."], "members": [{"member": "C_Si–N_i", "note": "It lies on the hexagonal site of Si. Its own record has further notes. It's outside the gap in r²SCAN.", "HSE06": 0.33, "DD-r²SCAN": 0.37, "HISS": 0.47, "r²SCAN": -0.04}, {"member": "C_Si–F_C", "note": "Its own record has further notes.", "HSE06": 0.88, "DD-r²SCAN": 0.93, "HISS": 1.06, "r²SCAN": 0.47}, {"member": "C_Si–Cl_C", "note": "It lies on the hexagonal site of C and the quasi-cubic site of Si. Its own record has further notes.", "HSE06": 0.95, "DD-r²SCAN": 1.0, "HISS": 1.14, "r²SCAN": 0.55}], "agreement": {"margin": 0.03, "all methods": {"on_each_member's_sign": {"agree": 2, "disagree": 1}, "on_each_pair's_order": {"agree": 3, "disagree": 0}}, "DD-r²SCAN against HSE06": {"on_each_member's_sign": {"agree": 3, "disagree": 0}, "on_each_pair's_order": {"agree": 3, "disagree": 0}, "mean_difference": 0.0467, "mean_absolute_difference_as_percent_of_the_mean_size": 6.5, "mean_absolute_difference_in_changes_between_members_as_percent_of_their_mean_size": 1.6}, "HISS against HSE06": {"on_each_member's_sign": {"agree": 3, "disagree": 0}, "on_each_pair's_order": {"agree": 3, "disagree": 0}, "mean_absolute_difference_as_percent_of_the_mean_size": 23.6, "mean_absolute_difference_in_changes_between_members_as_percent_of_their_mean_size": 8.1}, "r²SCAN against HSE06": {"on_each_member's_sign": {"agree": 2, "disagree": 1}, "on_each_pair's_order": {"agree": 3, "disagree": 0}, "mean_difference": -0.393, "mean_absolute_difference_as_percent_of_the_mean_size": 54.6, "mean_absolute_difference_in_changes_between_members_as_percent_of_their_mean_size": 6.5}}}, {"quantity": "the mean of the two charges' relaxation energies, in eV", "methods_and_checks": ["DFT, in supercells of 120 to 224 sites, with the screened hybrid HSE06, r²SCAN with 1/ε∞ of exact exchange (DD-r²SCAN), the middle-range hybrid HISS and plain r²SCAN. Each has its own band edges and its own curves, along the line between the two charges' minima. A small v is a vacancy. These missed their lab check: 20 in HSE06, mostly in GaN, were too large by 0.17 eV on average (53% of their mean), as an offset and not a factor, though changes within a host were good to 28%."], "members": [{"member": "C_Si–N_i", "note": "It lies on the hexagonal site of Si. Its own record has further notes.", "HSE06": 0.51, "DD-r²SCAN": 0.53, "HISS": 0.58, "r²SCAN": 0.47}, {"member": "C_Si–F_C", "note": "Its own record has further notes.", "HSE06": 0.35, "DD-r²SCAN": 0.38, "HISS": 0.42, "r²SCAN": 0.33}, {"member": "C_Si–Cl_C", "note": "It lies on the hexagonal site of C and the quasi-cubic site of Si. Its own record has further notes.", "HSE06": 0.38, "DD-r²SCAN": 0.39, "HISS": 0.42, "r²SCAN": 0.36}], "agreement": {"margin": 0.03, "all methods": {"on_each_member's_sign": {"agree": 3, "disagree": 0}, "on_each_pair's_order": {"agree": 2, "disagree": 0, "too_close_to_tell": 1}}, "DD-r²SCAN against HSE06": {"on_each_member's_sign": {"agree": 3, "disagree": 0}, "on_each_pair's_order": {"agree": 2, "disagree": 0, "too_close_to_tell": 1}, "mean_difference": 0.02, "mean_absolute_difference_as_percent_of_the_mean_size": 4.8, "mean_absolute_difference_in_changes_between_members_as_percent_of_their_mean_size": 12.5}, "HISS against HSE06": {"on_each_member's_sign": {"agree": 3, "disagree": 0}, "on_each_pair's_order": {"agree": 2, "disagree": 0, "too_close_to_tell": 1}, "mean_difference": 0.06, "mean_absolute_difference_as_percent_of_the_mean_size": 14.5, "mean_absolute_difference_in_changes_between_members_as_percent_of_their_mean_size": 18.8}, "r²SCAN against HSE06": {"on_each_member's_sign": {"agree": 3, "disagree": 0}, "on_each_pair's_order": {"agree": 2, "disagree": 0, "too_close_to_tell": 1}, "mean_difference": -0.0267, "mean_absolute_difference_as_percent_of_the_mean_size": 6.5, "mean_absolute_difference_in_changes_between_members_as_percent_of_their_mean_size": 12.5}}}, {"quantity": "the classical barrier to capturing a hole, in eV, where the level is in the gap and the curves give one under 2.5", "methods_and_checks": ["DFT, in supercells of 120 to 224 sites, with the screened hybrid HSE06, r²SCAN with 1/ε∞ of exact exchange (DD-r²SCAN), the middle-range hybrid HISS and plain r²SCAN. Each has its own band edges and its own curves, along the line between the two charges' minima. A small v is a vacancy. These missed their lab check: half of 16 in HSE06 were 0.12 to 2.3 eV where the measured activation energy is under 0.09, so a high one doesn't show that the real capture is slow."], "members": [{"member": "C_Si–N_i", "note": "It lies on the hexagonal site of Si. Its own record has further notes.", "HSE06": 0.02, "DD-r²SCAN": 0.01, "HISS": 0.01}, {"member": "C_Si–F_C", "note": "Its own record has further notes.", "r²SCAN": 0.01}, {"member": "C_Si–Cl_C", "note": "It lies on the hexagonal site of C and the quasi-cubic site of Si. Its own record has further notes.", "r²SCAN": 0.02}]}]}